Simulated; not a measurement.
{"formula": "SrAg2Ta2O7", "space_group": "Immm", "property": "Bader charges", "method": {"name": "r²SCAN, with Bader's analysis of the density", "program": "our DFT code", "known_error": "In our tests on over 100 crystals, our DFT code's and VASP's mean charges of an element differed by 0.01 e in the median, and by about 0.3 e at most, in perchlorates, where our DFT code's match a calculation with all the electrons."}, "notes": ["Sites are numbered by element in the order of the structure's list, and are given only where an element's atoms differ by 0.05 e or more.", "A Bader charge is not an oxidation state: in a salt it's usually smaller, and in an alloy it also counts how the atoms share the space.", "Our own script averages the atoms' charges, and gives any maximum of the density on a bond between two like atoms of a non-metal or metalloid to those atoms.", "The values leave out spin–orbit coupling.", "The remaining notes are on the crystal's structure and ground state.", "r²SCAN puts Cu's and Ag's filled d levels too high, so such a compound's gap is typically 0.8 to 1.5 eV too narrow, and can close."], "structure": {"cell": {"a": 3.959, "b": 3.968, "c": 21.188}, "sites": [["Ag", "4i", 0, 0, 0.2464], ["Sr", "2b", 0, 0.5, 0.5], ["Ta", "4j", 0.5, 0, 0.4023], ["O", "2d", 0.5, 0, 0.5], ["O", "4i", 0, 0, 0.0884], ["O", "4i", 0, 0, 0.4119], ["O", "4j", 0.5, 0, 0.3127]], "relaxed_in": "r²SCAN", "starting_structure": "a calculated one from the Alexandria database"}, "values": {"mean_charges_e": {"Ag": 0.63, "Sr": 1.64, "Ta": 3.04, "O": -1.28}, "charges_of_unlike_sites_e": {"O1": -1.38, "O2": -1.32, "O3": -1.32, "O4": -1.16}, "mean_basin_volumes_Å3": {"Ag": 19.0, "Sr": 15.4, "Ta": 9.1, "O": 13.6}}, "ground_state": {"method": "r²SCAN", "program": "our DFT code", "energy_above_hull_meV_per_atom": 56, "magnetic_order": "none"}, "run_times": {"this_property": ["Our DFT code, r²SCAN single point with Bader charges (12 atoms, 240 k-points): 20 s on 4 vCPUs (AMD EPYC)."]}}